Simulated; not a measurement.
{"molecule": "C2F5COF", "what": "The cross section and rate for the ionisation of pentafluoropropionyl fluoride by electrons, with its polarisability, in the gas", "formula": "C3F6O", "smiles": "FC(F)(F)C(F)(F)C(F)=O", "about": "Each species is calculated as one molecule in vacuum, in its lowest form found. Molecules are chosen to fill series, and some have never been made.", "series": ["The ions of perfluorinated carbonyl compounds, in the gas"], "method": {"structure": "The lowest form found of the neutral, a singlet, from starts that the learned potential OrbMol-v2 proposed. It was relaxed in ωB97X-D3(BJ), in PySCF.", "cross_section": "The binary-encounter-Bethe (BEB) model of Kim and Rudd (Phys. Rev. A 50, 3954), a formula with no fitted constant, on the binding and kinetic energies of Hartree–Fock orbitals from PySCF 2.15.1. Those are in def2-TZVP. The level with the largest share (100%) of the orbital that ωB97X-D3(BJ)'s ion lacks is moved to ωB97M-V's vertical ionisation energy, as is any that lies above that, and the others keep Hartree–Fock's energies, which are often too deep. The rates depend strongly on those levels, so they're rougher than the peak. It's the total over all the ions that a collision gives, but leaves out excitation followed by autoionisation. Orbitals of like energies are listed together.", "on_G₀W₀'s_levels": "The same sum, on ωB97X-D3(BJ)'s orbitals in that basis, with their binding energies from PySCF's G₀W₀ (density-fitted, by analytic continuation), and with no level moved. Each estimates a band of the photoelectron spectrum, without spin–orbit coupling, though beyond about 20 eV a real band often breaks up into satellites. Levels that DFT puts deeper than 40 eV only keep DFT's energies, and are marked so. A level's make-up is Löwdin's, in the free atoms' orbitals.", "dipole_and_polarisability": "ωB97M-V without its VV10 term, in PySCF, with all electrons in x2c-TZVPPall and diffuse functions. The polarisability is the electronic part alone, from the dipole in small static fields."}, "checks_against_measurements": ["On 13 measured peak cross sections of main-group molecules (etchants, CO2 and halides of Si, Ga, Ge and Sn), BEB on Hartree–Fock's levels is off by a mean of 1.54 Å² (20.6%), and it misses the limits that were set beforehand (20% in values, 50% in their differences, and 85% of those with the right sign). Its mean signed error is -9.8%, and its largest is 3.71 Å². Its differences between related molecules are 38% off, and 10 of the 11 that are clearly not zero have the right sign. On those 13, BEB on G₀W₀'s levels is off by 22.7%, and misses the limits too. On 7 more (alcohols, oxides of nitrogen and C2H2), which are too few to judge, the two are off by 12.5% and 20.6%, or 16.1% and 19.5% with a rough value for SiMe4.", "The rates, and the cross sections away from the peak, aren't checked.", "On 240 measured photoelectron bands up to 20 eV, of 50 small closed-shell molecules with no metal (matched in order), G₀W₀ is off by a mean of 0.24 eV (1.6%) and at most 1.0 eV, which passes the limit of 3% that was set beforehand. On 58 measured first bands of closed shells, many with heavy atoms, G₀W₀ is off by a mean of 0.15 eV (1.3%) and at most 0.5 eV, which passes the limit of 3% that was set beforehand. Radicals' aren't checked.", "On 16 measured polarisabilities (of hydrides, halides, three metallocenes and OsO4), ωB97M-V is off by a mean of 0.31 Å³ (3.6%), which passes the limit of 6% that was set beforehand, as do its trends. Its mean signed error is -2.2%, and its largest is 0.93 Å³. Its differences between related molecules are 11% off, and 23 of the 23 that are clearly not zero have the right sign."], "vertical_ionisation_energy_eV": {"ωB97M-V": 12.69, "PBE0-D3(BJ)": 12.42, "r²SCAN-D4": 12.0, "B2GP-PLYP-D3(BJ)": 12.98}, "Hartree–Fock_orbitals_[binding_eV,kinetic_eV,electrons]": [[14.6, 70.9, 2, "moved to the ionisation energy"], [16.0, 62.1, 2], [16.6, 77.0, 2], [18.1, 82.5, 2], [18.9, 94.1, 4], [19.3, 91.1, 4], [19.9, 85.6, 4], [20.5, 84.4, 6], [20.9, 76.8, 4], [22.5, 77.8, 2], [23.1, 71.5, 2], [24.0, 73.0, 6], [25.3, 71.2, 2], [27.3, 72.2, 2], [30.6, 63.3, 2], [40.5, 77.7, 2], [45.7, 105.0, 6], [46.9, 97.0, 4], [48.4, 90.0, 2], [313.3, 436.3, 6], [561.5, 794.4, 2], [717.8, 1013.4, 12]], "BEB_cross_section_Å²": {"15 eV": 0.105, "20 eV": 0.605, "30 eV": 3.36, "50 eV": 7.23, "70 eV": 9.11, "100 eV": 10.2, "200 eV": 9.7, "500 eV": 6.59, "1000 eV": 4.25}, "its_peak": {"eV": 125, "Å²": 10.3}, "BEB_rate_coefficient_for_Maxwellian_electrons_m³_per_s": {"kT = 2 eV": {"value": 1.8e-17, "with_the_methods'_highest_and_lowest_ionisation_energies": [1.6e-17, 2.4e-17]}, "kT = 3 eV": {"value": 2.7e-16, "with_the_methods'_highest_and_lowest_ionisation_energies": [2.6e-16, 3.3e-16]}, "kT = 5 eV": {"value": 3.5e-15, "with_the_methods'_highest_and_lowest_ionisation_energies": [3.4e-15, 3.7e-15]}, "kT = 10 eV": {"value": 3.3e-14, "with_the_methods'_highest_and_lowest_ionisation_energies": [3.3e-14, 3.4e-14]}}, "on_G₀W₀'s_levels": {"G₀W₀_levels_[binding_eV,kinetic_eV,electrons,make-up]": [[13.0, 73.8, 2, "59% O 2p, 23% F 2p"], [14.7, 81.9, 2, "58% F 2p, 21% O 2p"], [15.1, 71.9, 2, "51% O 2p, 36% F 2p"], [16.2, 91.8, 4, "90% F 2p"], [16.4, 95.3, 2, "99% F 2p"], [16.9, 91.5, 4, "96% F 2p"], [17.4, 86.9, 4, "92% F 2p"], [18.0, 84.6, 6, "95% F 2p"], [18.4, 76.4, 2, "46% O 2p, 30% F 2p"], [18.7, 67.9, 2, "62% F 2p, 24% C 2p"], [20.6, 76.2, 4, "70% F 2p"], [21.6, 76.7, 4, "70% F 2p"], [21.8, 68.4, 2, "61% F 2p, 28% C 2p"], [22.8, 73.2, 2, "56% F 2p, 22% C 2p"], [24.4, 73.4, 2, "42% F 2p, 22% C 2p"], [26.9, 65.3, 2, "30% C 2s, 29% C 2p"], [34.8, 79.7, 2, "53% O 2s, 21% C 2p"], [39.3, 105.3, 6, "81% F 2s"], [40.5, 95.9, 4, "72% F 2s"], [40.8, 88.0, 2, "67% F 2s, 24% C 2s", "DFT's"], [286.5, 435.7, 6, "99% C 1s", "DFT's"], [524.7, 793.7, 2, "100% O 1s", "DFT's"], [675.8, 1012.8, 12, "100% F 1s", "DFT's"]], "BEB_cross_section_Å²": {"15 eV": 0.0921, "20 eV": 1.21, "30 eV": 4.79, "50 eV": 9.18, "70 eV": 11.2, "100 eV": 12.2, "200 eV": 11.4, "500 eV": 7.62, "1000 eV": 4.88}, "its_peak": {"eV": 118, "Å²": 12.3}, "BEB_rate_coefficient_for_Maxwellian_electrons_m³_per_s": {"kT = 2 eV": 2.5e-17, "kT = 3 eV": 4.3e-16, "kT = 5 eV": 5.2e-15, "kT = 10 eV": 4.6e-14}, "agreement": "Its first level, at 13.02 eV, is 3% above ωB97M-V's vertical ionisation energy. Its peak is 19% above that on Hartree–Fock's levels, and its rate at kT = 3 eV is 56% above theirs."}, "in_ωB97M-V": {"dipole_moment_D": 0.8, "mean_polarisability_Å³": 6.75}, "atoms_in_ωB97X-D3(BJ)_Å": "F 0.000 0.000 0.000; C -0.340 -0.701 -1.085; F -0.398 0.123 -2.129; F 0.585 -1.627 -1.313; C -1.718 -1.379 -0.846; F -1.571 -2.296 0.117; F -2.101 -1.988 -1.985; C -2.806 -0.371 -0.407; F -3.169 0.394 -1.436; O -3.260 -0.275 0.671", "run_times": ["ωB97X-D3(BJ) relaxations of a neutral species, with its vibrations, and its single points in four functionals and with spin–orbit coupling, and its ions at that structure, its Hartree–Fock orbitals and its dipole in small fields, in PySCF (10 atoms): 783 s on 8 vCPUs (Intel Xeon).", "ωB97X-D3(BJ) single points of a neutral and its cation, with the neutral's Hartree–Fock orbitals and G0W0 levels, in PySCF (10 atoms): 75 s on 8 vCPUs (Intel Xeon)."]}